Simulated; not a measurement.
{"title": "A matched pair for the selective deposition of HfO₂: HfCp(NMe₂)₃, with Si(nBu)(OH)₃ as the inhibitor, on Ru(0001) and on HfO₂", "precursor": "HfCp(NMe₂)₃ [(cyclopentadienyl)tris(dimethylamido)hafnium]", "inhibitor": "Si(nBu)(OH)₃ [butyltrihydroxysilane]", "co-reactant": "H₂O [water]", "series": ["Selective deposition: HfCp(NMe₂)₃ [(cyclopentadienyl)tris(dimethylamido)hafnium], after each inhibitor, on two surfaces. The first is bare Ru(0001), and the second is amorphous HfO₂ with 6.7 OH per nm²"], "method": "Plane-wave PAW DFT, on periodic slabs. Learned potentials quenched any glass and proposed the poses and paths, and r²SCAN+rVV10 refined the lowest, so it gives the structures, bond lengths and charges. The other functionals' energies are single points on those structures, with hybrids only where the slab has a gap. A lower pose or path may exist, and only a few sorts of first reaction were searched. On a layer those were up to three sorts at what is left of the surface, and one attack on the inhibitor.", "known_errors": "Such calculations failed our test of whether they predict a measured selectivity. A kinetic rule, which we fixed beforehand, turned their energies into a call of growth on one surface, on the other, or with no selectivity. It was right for 22 of 50 published cases (44%), where always saying “no selectivity” is right for 25. Of the 25 selective cases it got 6 and had 3 backwards, and it called 9 of the other 25 selective. Where all the functionals agreed it was right for 19 of 38. On 24 further cases it got 11, as does that same guess. This tests the slabs, the energies and that rule together, and says nothing of any one energy's accuracy. The simpler comparisons of rates that are given here weren't tested themselves, and neither they nor the methods' agreement should be read as a forecast of whether or where a film grows. Each surface is one small, ideal patch, which is taken to stay as it is. A rate is that of the most reactive site that was found, however scarce, so a face with few such sites can seem as reactive as one with many. Steps, grain boundaries, dirt, later reactions, the precursor's decomposition in the gas and the growth of nuclei are left out, so a ratio of first steps' rates isn't a film's selectivity. This method's transition states missed our check against measurements: r²SCAN+rVV10 put 18 of 19, mostly of small molecules on silicon and metals, lower against the gas than experiments do, and was off by 0.38 eV on average (76% of their mean size, or 3.7 decades in a rate at 250 °C), and rev-vdW-DF2 by 0.30 eV (59%). A second check judged r²SCAN+rVV10's mean errors by pass marks that we fixed beforehand. Its measurements are mostly of small molecules, and its desorptions mostly of weakly bound ones, near 200 K. The 55 free-energy barriers to desorption from metals were 22% off, mostly too high, which passes, but is no better than guessing one value for all (rev-vdW-DF2 was 30% off, mostly too low, and misses). Without Au and Ag r²SCAN+rVV10's error is 32%, which would miss. The 31 on bare oxides and graphite were 18% off, which passes (rev-vdW-DF2 was 29% off, and misses). The 20 prefactors of desorption were 1.5 decades off, mostly too high, which only just passes, but is no better than guessing one value for all. The 16 free-energy barriers to a first reaction on metals were 26% off, mostly too low, which misses (rev-vdW-DF2 was 26% off, mostly too low, and misses). The 14 free-energy barriers to a layer's decomposition on metals were 51% off, mostly too high, which misses, and is no better than guessing one value for all (rev-vdW-DF2 was 50% off, and misses). The worst was four times too high, in a perfect layer that left its fragments no free site, and 3 more layers gave no value. The 10 chances that a precursor reacts at a collision were 4.2 decades off, too high in 8, which misses, and is no better than guessing one value for all (rev-vdW-DF2 was 4.0 decades off, too high in 8, and misses). About half of those references are our estimates from the dose that saturates a face, whereas the calculation is for its best site. The 12 chances that H₂ or CH₄ reacts at a collision with a metal were 1.6 decades off, too high in 12, which passes (rev-vdW-DF2 was 1.0 decades off, too high in 10, and passes). The 43 full layers' densities were 27% off, which misses. On metals the outcome was right for 42 of 43 molecules that react on heating, and 18 of 27 that leave whole, which misses. Another 5 of its slowest cases hadn't ended. No rate was checked for a precursor of Mo, Ru or Hf, on a native oxide, or for any precursor on a layer.", "definitions": "Energies are electronic ones, in eV, with no zero-point term. A binding energy, a top and a reaction energy count from the surface and the molecule apart, and are negative where they lie lower. A reaction's top is its highest saddle, or what stands in for one, and its products may lie higher still. Its barrier is that top above the whole molecule's bound state, as it's given. No barrier was searched between that state and the gas or a path's start, so the desorption barrier is taken as the binding's size. A reaction's values are those of the site where its path was followed, and its product may lie lower at another. A table of the fastest reaction's rates takes each method's own fastest at each temperature. But on a layer each reaction's way in from the gas was followed too, and gives the top where it's the harder step. A layer's loss counts from the intact layer, with any co-reactant apart. It's that of one of the better-held molecules, so a weaker one may go sooner, and the last ones later. A method that has no value for it is given r²SCAN+rVV10's in the fates. Those and the uptakes are a freshly dosed layer's, before any co-reactant. A star marks what is bound to the surface, and ·H a molecule or ligand that has taken up a hydrogen.", "rates": {"about": "Rates are by transition-state theory, from each named method's energies on r²SCAN+rVV10's structures, with a value for each temperature. The spread is the range of the methods' logarithms. rev-vdW-DF2 and optB88-vdW are close kin, so their agreement shows little. Gases are ideal, with their translation, rigid rotation, symmetry number and spin. Calculated vibrations are r²SCAN+rVV10's harmonic ones, of the whole molecule and of the surface's light atoms that it engages. A small imaginary one counts as real, and any under 50 cm⁻¹ is raised to that. Estimated vibrations come from a rule of ours, which turns a gas's rigid motions into soft vibrations and is fitted to calculated ones, so their prefactors are only typical ones. On 919 calculated states, most of them outside that fit, it misses the free energy's thermal part by 12% on average (about 13-fold in a rate at 280 °C), and by far more with bulky ligands, so it's shifted to match a like calculated state where there is one. For a bulky precursor that is bonded or reacting on an insulator's layer, that shift instead comes from fits of ours to how tightly its structure is held, made on about 4,000 calculated states. With each face left out in turn, they miss those states' thermal part by 5% on average (about threefold in a rate at 250 °C). They're less sure in the most crowded states, and at a top that is no saddle. On a conductor's layer the same fits are used, and are less sure, since they were made on insulators. They're corrected there by half of their mean miss on the clean face, for that precursor or else for others. Every site is taken to cover 0.2 nm², to match the calculated one, to ignore its neighbours and to trap each molecule that strikes it while it's empty. Desorption follows from that by detailed balance. “At once” marks a constant over kT/h, about 10¹³ s⁻¹, where this theory fails and no spread is given. A reaction's rate is how fast an unreacted site is converted for good, if that were its only reaction. A product can fall back until its by-product leaves, or until a further step uses it up, which is assumed to take a second. Only the time that a site spends unreacted is counted, so a rate can exceed that step's. A layer's group that leaves as a molecule counts as lost only once it's in the gas. An H atom that splits off an arriving molecule on a metal is assumed not to return. The rate includes the wait for a molecule, so it can't exceed the collisions, and methods that all reach that limit may still differ on the barrier. Tunnelling, other conformers and a weakly bound molecule's free gliding are left out, so the spread isn't the whole error. These are single steps on an ideal face, and not rates of growth.", "celsius": [150, 250, 350], "pressures_Pa": {"precursor": 10, "inhibitor": 100, "co-reactant": 100}}, "surfaces": {"Ru(0001)": {"is": "bare Ru(0001)", "work_function_eV": {"r²SCAN+rVV10": 5.15}}, "HfO₂": {"is": "amorphous HfO₂ with 6.7 OH per nm²", "note": "This is one patch of 1.2 nm² of one glass, whose sites differ from each other and from other patches'.", "slab's_band_edges_from_the_vacuum_eV": {"r²SCAN+rVV10": {"highest_filled": -5.69, "lowest_empty": -1.4}, "HSE06-D3(BJ)": {"highest_filled": -6.39, "lowest_empty": -1.07}}}}, "precursor_on_the_clean_surfaces": {"HfO₂": {"cell": "1.19 nm², 105 atoms before the gas, 1×1 k-points and 540 eV", "doubts": ["Some of these results are doubtful; see the notes after them."], "whole_molecule": {"held_by": "1 bond between its Hf and the face's O, 1 bond between its N and the face's Hf and 1 hydrogen bond between its N and the face's H", "shortest_distances_Å": {"its Hf to the face's O": 2.12, "its N to the face's Hf": 2.43, "its N to the face's H": 1.7}, "its_most_stretched_bond": "Hf–N, by 14%", "bader_charge_of_the_bound_molecule_e": 0.07, "binding_energy_eV": {"r²SCAN+rVV10": -1.75, "rev-vdW-DF2": -1.42, "optB88-vdW": -1.76, "HSE06-D3(BJ)": -1.78, "ωB97M-V": -1.88, "spread": "0.46 eV (26%)"}, "vibrations": "calculated"}, "fastest_reaction_by_r²SCAN+rVV10_at_250_C": {"equation": "O–H* + HfCp(NMe₂)₃ → O–Hf(C₅H₅)(NMe₂)₂* + HNMe₂", "doubts": ["Some of these results are doubtful; see the notes after them."], "sort": "exchange of its NMe₂ with the face's O–H", "lengths_at_its_top_Å": {"O–H, parting": 1.12, "H–N, forming": 1.45, "Hf–O, forming": 2.11}, "reaction_energy_with_the_by_product_in_the_gas_eV": {"r²SCAN+rVV10": -1.68, "rev-vdW-DF2": -1.4, "optB88-vdW": -1.63, "HSE06-D3(BJ)": -1.87, "ωB97M-V": -1.83, "spread": "0.47 eV (28%)"}, "the_same_with_the_product_settled_to_a_lower_form_which_the_rates_do_not_use_eV": {"r²SCAN+rVV10": -1.89, "rev-vdW-DF2": -1.62, "optB88-vdW": -1.85, "HSE06-D3(BJ)": -2.09, "ωB97M-V": -2.02, "spread": "0.47 eV (25%)"}, "desorption_barrier_of_the_by_product_eV": {"r²SCAN+rVV10": 0.79, "rev-vdW-DF2": 0.63, "optB88-vdW": 0.79, "HSE06-D3(BJ)": 0.6, "ωB97M-V": 0.87, "spread": "0.27 eV (34%)"}, "vibrations": "calculated", "log10_prefactor_per_second_at_250_C": 12.5, "notes_on_the_results": {"doubts": ["Another proposed path, which might be lower, came to nothing in DFT."]}}, "other_reactions": [{"equation": "HfCp(NMe₂)₃ → Hf(C₅H₅)(NMe₂)₂* + NMe₂*", "doubts": ["Some of these results are doubtful; see the notes after them."], "notes_on_the_results": {"doubts": ["No barrier was found.", "At 250 °C its product mostly falls back.", "Its path starts from a shallow minimum 1.08 eV above the bound molecule in r²SCAN+rVV10, so a molecule that has settled needs at least that much.", "On its path the molecule comes near its periodic image, so the values include that contact.", "Its reaction energy is that of a lower form of the product, to which no way was calculated."]}}, {"equation": "O–H* + HfCp(NMe₂)₃ → O–Hf(NMe₂)₃* + CpH", "doubts": ["Some of these results are doubtful; see the notes after them."], "r²SCAN+rVV10": {"reaction_energy_with_the_by_product_in_the_gas_eV": -0.36, "the_same_with_the_product_settled_to_a_lower_form_which_the_rates_do_not_use_eV": -1.19}, "notes_on_the_results": {"doubts": ["On its path the molecule comes near its periodic image, so the values include that contact."]}}], "notes_on_the_results": {"doubts": ["The face has rearranged under the bound molecule, in that 1 of its Hf–O bonds parted. The binding includes that, and no barrier to it was searched for."]}}}, "inhibitor_on_the_clean_surfaces": {"Ru(0001)": {"cell": "1.01 nm², 64 atoms before the gas, 3×3 k-points and 540 eV", "whole_molecule": {"held_by": "2 bonds between its O and the face's Ru", "shortest_distances_Å": {"its O to the face's Ru": 2.26}, "bader_charge_of_the_bound_molecule_e": -0.01, "binding_energy_eV": {"r²SCAN+rVV10": -1.7, "rev-vdW-DF2": -1.33, "optB88-vdW": -1.43, "spread": "0.37 eV (22%)"}, "vibrations": "calculated", "desorption": {"log10_prefactor_per_second_at_250_C": 19.1, "log10_rate_constant_per_second": {"r²SCAN+rVV10": [-0.4, 3.4, 5.9], "rev-vdW-DF2": [4.0, 6.9, 8.8], "optB88-vdW": [2.8, 5.9, 8.0], "spread": [4.4, 3.5, 2.9]}}}, "fastest_reaction_by_r²SCAN+rVV10_at_250_C": {"equation": "Si(nBu)(OH)₃ → C₄H₁₁O₃Si* + H*, by O–H scission", "doubts": ["Some of these results are doubtful; see the notes after them."], "sort": "scission of its O–H bond", "lengths_at_its_top_Å": {"O–H, parting": 1.32}, "bader_charge_of_the_gas's_atoms_at_its_end_e": -0.88, "vibrations": "calculated and estimated", "log10_prefactor_per_second_at_250_C": 12.8, "notes_on_the_results": {"doubts": ["Its reaction energy is that of a lower form of the product, to which no way was calculated."]}}, "other_reactions": [{"equation": "Si(nBu)(OH)₃ → Si(nBu)(OH)₂* + OH*", "notes_on_the_results": {"doubts": ["At 250 °C its product mostly falls back."]}}, {"equation": "Si(nBu)(OH)₃ → C₄H₁₁O₃Si* + H*, by C–H scission", "doubts": ["Some of these results are doubtful; see the notes after them."], "notes_on_the_results": {"doubts": ["On its path the molecule comes near its periodic image, so the values include that contact.", "Its reaction energy is that of a lower form of the product, to which no way was calculated."]}}]}, "HfO₂": {"cell": "1.19 nm², 105 atoms before the gas, 1×1 k-points and 540 eV", "whole_molecule": {"held_by": "1 bond between its O and the face's Hf, 3 hydrogen bonds between its H and the face's O and 1 hydrogen bond between its O and the face's H", "shortest_distances_Å": {"its O to the face's Hf": 2.37, "its H to the face's O": 1.63, "its O to the face's H": 2.23}, "its_most_stretched_bond": "O–H, by 4%", "bader_charge_of_the_bound_molecule_e": -0.03, "binding_energy_eV": {"r²SCAN+rVV10": -1.96, "rev-vdW-DF2": -1.64, "optB88-vdW": -1.92, "HSE06-D3(BJ)": -2.01, "ωB97M-V": -1.97, "spread": "0.37 eV (19%)"}, "vibrations": "calculated", "desorption": {"log10_prefactor_per_second_at_250_C": 20.5, "log10_rate_constant_per_second": {"r²SCAN+rVV10": [-1.9, 2.4], "rev-vdW-DF2": [1.9, 5.5, 7.9], "optB88-vdW": [-1.4, 2.8, 5.7], "HSE06-D3(BJ)": [-2.4, 2.0, 4.9], "ωB97M-V": [-1.9, 2.4]}}}, "fastest_reaction_by_r²SCAN+rVV10_at_250_C": {"equation": "OH* + Si(nBu)(OH)₃ → C₄H₁₁O₃Si* + H₂O", "sort": "condensation of its O–H with the face's O–H group", "lengths_at_its_top_Å": {"O–H, parting": 1.09, "H–O, forming": 1.37, "Hf–O, forming": 2.26}, "reaction_energy_with_the_by_product_in_the_gas_eV": {"r²SCAN+rVV10": -1.0, "rev-vdW-DF2": -0.78, "optB88-vdW": -1.02, "HSE06-D3(BJ)": -1.18, "ωB97M-V": -1.1, "spread": "0.40 eV (40%)"}, "desorption_barrier_of_the_by_product_eV": {"r²SCAN+rVV10": 1.08, "rev-vdW-DF2": 0.91, "optB88-vdW": 1.0, "HSE06-D3(BJ)": 0.95, "ωB97M-V": 1.1, "spread": "0.19 eV (18%)"}, "vibrations": "calculated and estimated", "log10_prefactor_per_second_at_250_C": 12.8, "notes_on_the_results": {"doubts": ["A path with a saddle 0.31 eV lower was passed over, for its poorer product or its other stages."]}}, "other_reactions": [{"equation": "Si(nBu)(OH)₃ → C₄H₁₁O₃Si* + H*, by O–H scission", "doubts": ["Some of these results are doubtful; see the notes after them."], "notes_on_the_results": {"doubts": ["At 250 °C its product mostly falls back.", "Its product is only a shoulder just past the saddle, and no settled form of it was found."]}}, {"equation": "Si(nBu)(OH)₃ → Si(nBu)(OH)₂* + OH*", "notes_on_the_results": {"doubts": ["At 250 °C its product mostly falls back."]}}]}}, "inhibitor_layers": {"Ru(0001)": {"form": "a layer of SiC₄H₁₁O₃ from Si(nBu)(OH)₃, held by O–Ru bonds (Si(nBu)(OH)₃ → SiC₄H₁₁O₃* + ½ H₂)", "molecules_in_the_cell": 8, "molecules_per_nm2": 5.1, "height_Å": 8.7, "bonds_to_the_face": {"O–Ru": {"for_each_molecule": 2.6, "mean_Å": 2.19}}, "share_of_the_face_hidden_from_above": 1.0, "widest_opening_from_above_Å": 0.2, "widest_opening_with_one_missing_Å": 1.7, "energy_of_adding_the_first_eV": {"r²SCAN+rVV10": -1.85, "rev-vdW-DF2": -1.52, "optB88-vdW": -1.66, "spread": "0.33 eV (18%)"}, "loss_by_heat": {"equation": "2 SiC₄H₁₁O₃* → SiC₄H₁₂O₃* + C₄H₉ + SiHO₃*", "doubts": ["Some of these results are doubtful; see the notes after them."], "vibrations": "calculated and estimated", "log10_rate_of_crossing_its_top_per_molecule_per_second": {"r²SCAN+rVV10": [-17.4, -11.4, -7.4], "rev-vdW-DF2": [-16.5, -10.7, -6.8], "optB88-vdW": [-17.3, -11.3, -7.3], "spread": [0.9, 0.7, 0.6]}, "notes_on_the_results": {"doubts": ["By r²SCAN+rVV10 at 250 °C its product mostly falls back, so its rate of crossing is an upper limit on its decomposing by this path.", "In 2 SiC₄H₁₁O₃* → SiC₄H₁₂O₃* + C₄H₉ + SiHO₃* nothing was followed to the gas. Its products lie where the path ended, which may be far above their lowest places. So the molecule may decompose nearly as fast as it crosses that top."]}}}, "HfO₂": {"form": "a layer of SiC₄H₁₁O₃ from Si(nBu)(OH)₃, held by O–Hf bonds, in place of some of the face's OH (Si(nBu)(OH)₃ + OH* → SiC₄H₁₁O₃* + H₂O)", "doubts": ["Some of these results are doubtful; see the notes after them."], "molecules_in_the_cell": 5, "molecules_per_nm2": 4.2, "height_Å": 6.1, "bonds_to_the_face": {"O–Hf": {"for_each_molecule": 2.0, "mean_Å": 2.17}, "Si–Hf": {"for_each_molecule": 0.2, "mean_Å": 2.92}}, "hydrogen_bonds": {"the face's O–H to its O": {"for_each_molecule": 0.4, "mean_Å": 1.78}, "its O–H to the face's O": {"for_each_molecule": 0.4, "mean_Å": 1.8}}, "share_of_the_face_hidden_from_above": 0.99, "widest_opening_from_above_Å": 0.8, "widest_opening_with_one_missing_Å": 1.8, "face's_protons_left_in_the_cell": {"O–H": 4}, "energy_of_adding_the_first_eV": {"r²SCAN+rVV10": -1.54, "rev-vdW-DF2": -1.24, "optB88-vdW": -1.45, "HSE06-D3(BJ)": -1.78, "ωB97M-V": -1.5, "spread": "0.54 eV (35%)"}, "loss_by_heat": {"equation": "C₄H₁₁O₃Si* + H* → Si(nBu)(OH)₃", "doubts": ["Some of these results are doubtful; see the notes after them."], "note": "In r²SCAN+rVV10 its top is crossed far faster than this, and the rate is set by the escape of what leaves.", "reaction_energy_with_the_by_product_adsorbed_eV": {"rev-vdW-DF2": 0.21, "optB88-vdW": 0.22, "HSE06-D3(BJ)": 0.31, "ωB97M-V": 0.32}, "reaction_energy_with_the_by_product_in_the_gas_eV": {"r²SCAN+rVV10": 2.53, "rev-vdW-DF2": 2.13, "optB88-vdW": 2.51, "HSE06-D3(BJ)": 2.44, "ωB97M-V": 2.7, "spread": "0.57 eV (23%)"}, "vibrations": "calculated", "log10_rate_per_molecule_per_second": {"r²SCAN+rVV10": [-7.6, -2.0, 1.7], "rev-vdW-DF2": [-2.9, 1.8, 4.9], "optB88-vdW": [-7.3, -1.8, 1.9], "HSE06-D3(BJ)": [-6.5, -1.2, 2.4], "ωB97M-V": [-9.5, -3.6, 0.4], "spread": [6.6, 5.4, 4.5]}, "notes_on_the_results": {"doubts": ["The layer is crowded, in that its weakest molecule gains 1.0 eV less than a lone one in r²SCAN+rVV10. Any one molecule's loss can relieve that, so a fast loss may only thin the layer."]}}, "loss_by_H₂O": {"equation": "C₄H₁₁O₃Si* + H₂O → Si(nBu)(OH)₃ + OH*", "doubts": ["Some of these results are doubtful; see the notes after them."], "reaction_energy_with_the_by_product_in_the_gas_eV": {"rev-vdW-DF2": 1.1, "optB88-vdW": 1.34, "HSE06-D3(BJ)": 1.28, "ωB97M-V": 1.43}, "vibrations": "calculated", "notes_on_the_results": {"doubts": ["Another proposed path, which might be lower, came to nothing in DFT.", "A stretch of its way has no located saddle, and a higher one may lie there.", "The layer is crowded, in that its weakest molecule gains 1.0 eV less than a lone one in r²SCAN+rVV10. Any one molecule's loss can relieve that, so a fast loss may only thin the layer."]}}, "notes_on_the_results": {"doubts": ["A proton moved as the first molecule relaxed, so that its energy is that of SiC₄H₁₀O₃, and not quite its equation's."]}}}, "precursor_on_a_full_layer": {"Ru(0001)": {"cell": "1.57 nm², with 252 atoms in the slab and its layer, 2×2 k-points and a cutoff of 540 eV", "whole_molecule": {"held_by": "no bond or hydrogen bond, going by distances", "shortest_distances_Å": {"its Hf to an inhibitor's H": 3.11}, "height_of_its_Hf_above_the_undisturbed_layer's_highest_heavy_atom_Å": 2.7, "bader_charge_of_the_bound_molecule_e": 0.02, "binding_energy_eV": {"r²SCAN+rVV10": -0.71, "rev-vdW-DF2": -0.64, "optB88-vdW": -0.95, "spread": "0.31 eV (44%)"}, "vibrations": "estimated", "desorption": {"log10_rate_constant_per_second": {"r²SCAN+rVV10": [12.0, "at once", "at once"], "rev-vdW-DF2": [12.8, "at once", "at once"], "optB88-vdW": [9.2, 11.1, 12.4], "spread": [3.6, null, null]}}}}, "HfO₂": {"note": "These take the layer as given, though r²SCAN+rVV10 doesn't show it to stay at 350 °C.", "cell": "1.19 nm², with 190 atoms in the slab and its layer, 1×1 k-points and a cutoff of 540 eV", "not_searched": ["The clean face's reaction O–H* + HfCp(NMe₂)₃ → O–Hf(NMe₂)₃* + CpH wasn't searched here.", "The clean face's reaction HfCp(NMe₂)₃ → Hf(C₅H₅)(NMe₂)₂* + NMe₂* wasn't searched here."], "whole_molecule": {"held_by": "no bond or hydrogen bond, going by distances", "shortest_distances_Å": {"its H to an inhibitor's H": 2.06}, "height_of_its_Hf_above_the_undisturbed_layer's_highest_heavy_atom_Å": 0.8, "bader_charge_of_the_bound_molecule_e": 0.03, "binding_energy_eV": {"r²SCAN+rVV10": -0.99, "rev-vdW-DF2": -0.89, "optB88-vdW": -1.34, "HSE06-D3(BJ)": -0.98, "ωB97M-V": -1.18, "spread": "0.45 eV (45%)"}, "vibrations": "estimated", "desorption": {"log10_prefactor_per_second_at_250_C": 19.1, "log10_rate_constant_per_second": {"r²SCAN+rVV10": [8.6, 10.7, 12.0], "rev-vdW-DF2": [9.8, 11.6, 12.8], "optB88-vdW": [4.5, 7.3, 9.2], "HSE06-D3(BJ)": [8.8, 10.8, 12.1], "ωB97M-V": [6.4, 8.9, 10.5], "spread": [4.3, 3.6]}}}, "notes_on_the_results": {"doubts": ["The search met a form of the layer that lies 0.22 eV below the one that it was given, and its energies count from that.", "The search took the layer to a still lower form. Relaxed alone in r²SCAN+rVV10, it lies 0.21 eV lower for the bound precursor, and that energy counts from it. No barrier to the layer's change was calculated."]}}}, "precursor_on_a_layer_with_one_molecule_missing": {"Ru(0001)": {"cell": "1.57 nm², with 233 atoms in the slab and its layer, 2×2 k-points and a cutoff of 540 eV", "whole_molecule": {"held_by": "no bond or hydrogen bond, going by distances", "shortest_distances_Å": {"its H to an inhibitor's H": 2.12}, "height_of_its_Hf_above_the_undisturbed_layer's_highest_heavy_atom_Å": 2.5, "bader_charge_of_the_bound_molecule_e": 0.01, "binding_energy_eV": {"r²SCAN+rVV10": -0.73, "rev-vdW-DF2": -0.61, "optB88-vdW": -0.95, "spread": "0.34 eV (47%)"}, "vibrations": "estimated", "desorption": {"log10_rate_constant_per_second": {"r²SCAN+rVV10": [11.7, "at once", "at once"], "rev-vdW-DF2": ["at once", "at once", "at once"], "optB88-vdW": [9.2, 11.1, 12.4]}}}, "fastest_reaction_by_r²SCAN+rVV10_at_250_C": {"equation": "[C₄H₁₀O₃Si]H* + HfCp(NMe₂)₃ → [C₄H₁₀O₃Si]Hf(C₅H₅)(NMe₂)₂* + HNMe₂, where the inhibitor's group is in square brackets", "doubts": ["Some of these results are doubtful; see the notes after them."], "sort": "an attack at the inhibitor's own O–H", "lengths_at_its_top_Å": {"O–H, parting": 1.61, "H–N, forming": 1.07, "Hf–O, forming": 3.09}, "reaction_energy_with_the_by_product_in_the_gas_eV": {"r²SCAN+rVV10": 0.01, "rev-vdW-DF2": 0.09, "optB88-vdW": -0.32, "spread": "0.41 eV"}, "vibrations": "estimated", "log10_prefactor_per_second_at_250_C": 10.4, "notes_on_the_results": {"doubts": ["Its saddle wasn't followed down to the reactants and the products.", "Its product is a neutral HfSiC₁₃H₂₈N₂O₃ with no bond to the face or the layer, which could desorb. That wasn't calculated, so its rate isn't that of anything's staying, and leaves out any escape before that product falls back.", "The search met a form of the layer that lies 0.64 eV below the one that it was given, and its energies count from that.", "Other bonds changed too, or an inhibitor was pushed up, and the energies include that."]}}, "other_reactions": [{"equation": "HfCp(NMe₂)₃ → C₁₁H₂₂HfN₃* + H*, by C–H scission", "doubts": ["Its way in between the inhibitors wasn't followed all the way from the gas, and may have a higher point.", "Some of these results are doubtful; see the notes after them."], "r²SCAN+rVV10": {"reaction_energy_eV": 0.45}, "notes_on_the_results": {"doubts": ["Its saddle wasn't followed down to the reactants and the products.", "Its product has a HfC₁₁H₂₂N₃ with no bond to the face or the layer. Whether that would stay wasn't calculated.", "The search met a form of the layer that lies 0.64 eV below the one that it was given, and its energies count from that.", "Other bonds changed too, or an inhibitor was pushed up, and the energies include that."]}}], "notes_on_the_results": {"doubts": ["The search met a form of the layer that lies 0.64 eV below the one that it was given, and its energies count from that."]}}, "HfO₂": {"note": "These take the layer as given, though r²SCAN+rVV10 doesn't show it to stay at 350 °C.", "cell": "1.19 nm², with 173 atoms in the slab and its layer, 1×1 k-points and a cutoff of 540 eV", "doubts": ["Some of these results are doubtful; see the notes after them."], "not_searched": ["The clean face's reaction O–H* + HfCp(NMe₂)₃ → O–Hf(NMe₂)₃* + CpH wasn't searched here.", "The clean face's reaction HfCp(NMe₂)₃ → Hf(C₅H₅)(NMe₂)₂* + NMe₂* wasn't searched here."], "whole_molecule": {"held_by": "no bond or hydrogen bond, going by distances", "shortest_distances_Å": {"its C to an inhibitor's H": 2.31}, "height_of_its_Hf_above_the_undisturbed_layer's_highest_heavy_atom_Å": 1.3, "bader_charge_of_the_bound_molecule_e": 0.02, "binding_energy_eV": {"r²SCAN+rVV10": -0.93, "rev-vdW-DF2": -0.78, "optB88-vdW": -1.14, "HSE06-D3(BJ)": -0.91, "ωB97M-V": -1.09, "spread": "0.36 eV (39%)"}, "vibrations": "estimated", "desorption": {"log10_prefactor_per_second_at_250_C": 19.1, "log10_rate_constant_per_second": {"r²SCAN+rVV10": [9.3, 11.2, 12.5], "rev-vdW-DF2": [11.2, 12.7, "at once"], "optB88-vdW": [6.8, 9.2, 10.8], "HSE06-D3(BJ)": [9.5, 11.4, 12.6], "ωB97M-V": [7.5, 9.7, 11.2], "spread": [4.4, 3.5, null]}}}, "notes_on_the_results": {"doubts": ["The search met a form of the layer that lies 0.40 eV below the one that it was given, and its energies count from that.", "Other bonds changed too, or an inhibitor was pushed up, and the energies include that."]}}}, "comparison": {"about": "These are calculated steps on ideal slabs, and no forecast of whether or where a film grows, even where the methods agree. A rule that we built on such steps called 22 of 50 published cases of selective deposition rightly (44%), where always saying “no selectivity” gets 25. What follows comes from the same states as the rates above. The precursor's uptake is how often an empty site gains it for at least a second. Where the bound molecule stays that long, every collision is assumed to count, less any that a calculated saddle before that state turns back. Otherwise it's the collisions times the chance of its likeliest reaction that leaves its central atom there. It has a range where a product can fall back or carry that atom off, or where the whole molecule, if it ignored its neighbours, would fill most sites but leaves within a second, as the further step that uses that state up takes a second or no time. Where r²SCAN+rVV10 has a by-product leave within that second, its calculated exit is the further step, and gives no range. By our own criterion the inhibitor stays where a lone molecule takes the layer's form within 100 s at 100 Pa, and then can't return to the gas within a second. A form that loses an H to a metal, or an acidic one to a bare metallic nitride's N or a metal's adsorbed O (whose hop to the metal is assumed), stays instead unless it's over 0.2 eV uphill in free energy, with that H adsorbed or gone as H₂ at 0.1 Pa, and always where we lack the H's energy. The layer is then taken to be complete, unless heat removes one of its molecules, or takes one over the top of a scission on a metal (other than a β hydrogen's), within a second, which may only thin it, and the precursor then has no rate. Nor has it where a form that wouldn't last crosses such a top, or loses one of two fragments other than H, sooner than it returns to the gas. Otherwise, where no form stays the surface is taken to be clean, though a few molecules may still break there, and where only another form does, whose layer wasn't calculated, the precursor has no rate. A layer is full by our own cut-off on what a further molecule gains, and a missing molecule's site is as it was before the inhibitor came. Further bonds, cross-links and reactions of a molecule's leftover ligands are left out, and only a few sorts of loss were searched. A form that has given off a by-product is assumed not to return, though on a hydroxylated oxide it might, by taking a neighbouring OH's proton.", "the_inhibitor's_fate": {"Ru(0001)": {"r²SCAN+rVV10": ["stays", "stays", "stays"], "rev-vdW-DF2": ["stays", "stays", "stays but may not fill its layer"], "optB88-vdW": ["stays", "stays", "stays"]}, "HfO₂": {"r²SCAN+rVV10": ["stays", "stays", "thins or decomposes"], "rev-vdW-DF2": ["stays", "thins or decomposes", "thins or decomposes"], "optB88-vdW": ["stays", "stays", "thins or decomposes"], "HSE06-D3(BJ)": ["stays", "stays", "thins or decomposes"], "ωB97M-V": ["stays", "stays", "thins or decomposes"]}}, "log10_of_the_precursor's_uptake_on_Ru(0001)_over_that_on_HfO₂": {"without the inhibitor": {"r²SCAN+rVV10": [0.0, 0.0, 0.0], "rev-vdW-DF2": [0.0, 0.0, 0.3], "optB88-vdW": [0.0, 0.0, 0.0], "spread": [0.0, 0.0, 0.3]}}, "at_250_C": {"without the inhibitor": "By r²SCAN+rVV10, on Ru(0001) the precursor binds by 3.5 eV and stays, and is assumed to be taken up at every collision, which is an upper limit, as any barrier on its way in is left out. On HfO₂ the precursor is taken up by reacting (O–H* + HfCp(NMe₂)₃ → O–Hf(C₅H₅)(NMe₂)₂* + HNMe₂), at about 10^4 s⁻¹. Its calculated uptake is within tenfold on the two by all 3 methods. It's over 1 s⁻¹ on both by all 3 methods."}}, "run_times": {"about": "Measured hours of all the calculations that this pair draws on, most of which other records share. A card is a GPU.", "programs": ["dft", "dft", "PET-MAD-S 1.6.0", "dft-python", "simple-dftd3 1.7"], "r²SCAN+rVV10": {"core_hours": 3569.27, "card_hours": 0.13}, "rev-vdW-DF2": {"core_hours": 469.86}, "optB88-vdW": {"core_hours": 386.58}, "HSE06-D3(BJ)": {"core_hours": 176.73, "card_hours": 0.13}, "ωB97M-V": {"core_hours": 868.86, "card_hours": 0.28}, "searches, and other runs": {"core_hours": 1728.86, "card_hours": 0.48}}}